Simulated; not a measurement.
{"formula": "K2Sr2USe6", "space_group": "C2/m", "property": "electric field gradients and quadrupole couplings", "method": {"name": "r²SCAN+rVV10", "program": "dft", "known_error": "In our tests on 74 crystals, 83 quadrupole couplings of various elements lay typically 10% from the measured ones, and within 25% four times in five, though small ones can be far off."}, "notes": ["The gradients are for atoms at rest. Vzz is the tensor's principal value of largest size. A coupling is the size of eQVzz/h, for the isotope's tabulated quadrupole moment Q (Stone, IAEA, INDC(NDS)-0833, 2021). A site's number counts its element's sites in the structure's order. The gradients are calculated with harder PAW data than usual, which can change the gradients at elements other than U by about a tenth.", "Spin–orbit coupling is left out, which can move the gradients at and beside U. In our tests it moved some heavy elements' by next to nothing, and Bi's in Bi₂Se₃ by over half.", "The remaining notes are on the crystal's structure and ground state.", "With spin–orbit coupling a gap in r²SCAN+rVV10 is usually too narrow, so it needn't be nearer the real one than the gap without."], "caution": "The crystal's structure or ground state is in some doubt; see the notes after the results.", "values": {"sites": {"K": {"Vzz_1e21_V_per_m2": -0.93, "asymmetry": 0.42, "isotope": "39K", "quadrupole_coupling_size_MHz": 1.36, "highest_NQR_line_MHz": 0.701}, "Sr": {"Vzz_1e21_V_per_m2": 2.46, "asymmetry": 0.01, "isotope": "87Sr", "quadrupole_coupling_size_MHz": 18.1, "highest_NQR_line_MHz": 3.02}, "U": {"Vzz_1e21_V_per_m2": -1.46, "asymmetry": 0.44, "Vzz_axis": "at 53° to its shortest bond (to Se)"}, "Se1": {"Vzz_1e21_V_per_m2": 3.37, "asymmetry": 0.23}, "Se2": {"Vzz_1e21_V_per_m2": 3.42, "asymmetry": 0.3}}}, "structure": {"cell": {"a": 7.593, "b": 12.774, "c": 7.952, "beta": 109.17}, "sites": [["K", "4g", 0, 0.1773, 0], ["Sr", "4h", 0, 0.3355, 0.5], ["U", "2c", 0, 0, 0.5], ["Se", "4i", 0.2176, 0, 0.2913], ["Se", "8j", 0.2206, 0.1486, 0.7096]], "relaxed_in": "r²SCAN+rVV10", "starting_structure": "a calculated one from the Alexandria database"}, "ground_state": {"method": "r²SCAN+rVV10", "program": "dft", "energy_above_hull_meV_per_atom": 83, "magnetic_order": "none"}, "notes_on_the_results": {"notes": ["The remaining notes are on the crystal's structure and ground state.", "At its size, the gap in r²SCAN+rVV10 is typically 20 to 40% too narrow, by our tests, and can be under half the real one."]}, "run_times": {"this_property": ["r²SCAN+rVV10 single point with electric field gradients (11 atoms, 5×5×5 k-mesh, 800 eV cutoff): 45 s on 16 vCPUs (Intel Xeon)."]}}